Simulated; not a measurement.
{"formula": "NaAgSn2Cl6", "space_group": "R3", "property": "orbital make-up of the electronic states", "method": {"name": "r²SCAN+rVV10, with Löwdin's projections of the states", "program": "our DFT code", "known_error": "In our tests on 61 crystals, our DFT code and VASP agreed within 0.05 eV on a centre and 1 point on a share nine times in ten, but another choice of orbitals often changes a share by 10 to 60% of itself, and typically moves a centre by 0.1 eV, or by 0.3 for an early metal's d and 0.7 for a metal's p."}, "notes": ["Our DFT code projects the states on free atoms' orbitals, made orthogonal by Löwdin's method, and our own script averages over energy, so counts and shares are approximate.", "A shell's centre is the mean energy of the middle 80% of its filled states, over all its element's atoms, and its marks are the means around their 10% and 90% points. Its count includes its share of the bonds, so a formally empty shell has one too.", "Energies are from the valence-band top, and states are counted down to −12 eV, or −17 for Sn 5s, Sn 5p and Cl 3p. A shell may have gaps between its marks, so its centre is a mean and needn't be a level. Weight in a distant band can pull a mark far out, and the centre too.", "The shares of the highest filled and the lowest empty state are means over any states that are degenerate with them. Those within 0.3 eV can differ, since a flatter band nearby can outweigh that state.", "The rest of the states lies in shells that aren't named, such as most elements' outer s, or in no orbital, as between the atoms. Most metals' empty p shells aren't projected on, so their neighbours' counts and shares take in part of that weight.", "These states are calculated without spin–orbit coupling, which would split Sn 5p.", "The remaining notes are on the crystal's structure and ground state.", "r²SCAN+rVV10 puts Cu's and Ag's filled d levels too high, so such a compound's gap is typically 1 to 2 eV too narrow, and can close."], "structure": {"cell": {"a": 7.307, "c": 17.934}, "sites": [["Na", "3a", 0, 0, 0], ["Ag", "3a", 0, 0, 0.4897], ["Sn", "3a", 0, 0, 0.2029], ["Sn", "3a", 0, 0, 0.6977], ["Cl", "9b", 0.0391, 0.7414, 0.6058], ["Cl", "9b", 0.0378, 0.2963, 0.1082]], "relaxed_in": "r²SCAN+rVV10", "starting_structure": "a calculated one from the Alexandria database"}, "values": {"filled_shells": {"Ag 4d": {"electrons_per_atom": 9.9, "centre_eV": -1.49, "lower_mark_eV": -3.2, "upper_mark_eV": -0.3}, "Sn 5s": {"electrons_per_atom": 1.9, "centre_eV": -4.41, "lower_mark_eV": -7.6, "upper_mark_eV": -0.3}, "Sn 5p": {"electrons_per_atom": 1.4, "centre_eV": null, "lower_mark_eV": null, "upper_mark_eV": -0.9}, "Cl 3p": {"electrons_per_atom": 5.5, "centre_eV": -2.5, "lower_mark_eV": -4.1, "upper_mark_eV": -0.7}}, "shares_within_0.3_eV_of_the_valence_band_top_percent": {"Cl 3p": 49, "Ag 4d": 34, "Sn 5s": 12, "Sn 5p": 3, "the rest": 1}, "shares_within_0.3_eV_of_the_conduction_band_bottom_percent": {"Sn 5p": 74, "Cl 3p": 10, "the rest": 16}, "shares_of_the_highest_filled_state_percent": {"Cl 3p": 50, "Sn 5s": 29, "Sn 5p": 14, "Ag 4d": 6, "the rest": 1}, "shares_of_the_lowest_empty_state_percent": {"Sn 5p": 73, "Cl 3p": 10, "the rest": 17}}, "ground_state": {"method": "r²SCAN+rVV10", "program": "our DFT code", "energy_above_hull_meV_per_atom": 39, "magnetic_order": "none"}, "notes_on_the_results": {"notes": ["Part of Sn 5p lies far down, among the s bands, which pull its lower mark down to −14.7 eV, and can pull its centre too, which comes out at −4.50 eV, so neither is given as a value."]}, "run_times": {"this_property": ["Our DFT code, r²SCAN+rVV10 single point with density of states (10 atoms, 5×5×5 k-mesh, 10×10×10 k-mesh for the density of states): 50 s on 16 vCPUs (Intel Xeon)."]}}